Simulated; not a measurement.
{"series": "surface segregation, as the face changes (dopant: As; its sublattice: anion sites; crystal: AlN; cover: none)", "what_changes": "the face", "about": "These values are gathered from the members' own records, and the series may have further members that aren't given here. A pair of members is compared in the methods that have both. The methods disagree on it if two put it in opposite orders, each by more than any stated margin, and it's otherwise too close to tell if one is within that margin. Signs are counted likewise. A percentage is null where the mean size is within the margin. Agreement between methods doesn't show that they're right.", "quantities": [{"quantity": "the segregation energy from a deep layer to the lowest site in the outermost layer of the atoms that it replaces, with any cover left in place, in eV", "methods_and_checks": ["Plane-wave PAW DFT on slabs in the DFT code, with no zero-point terms. The structures were relaxed with r²SCAN+rVV10, and any other method is a single point on those. This sort of step missed our check against measurements. Against 6 measured segregation enthalpies on Si(001) and Ge(001), r²SCAN+rVV10 was off by 0.29 eV on average (53% of their mean size), and too low in 4. On the same structures the error was 0.30 eV (53%) in HSE06-D3(BJ), 0.26 eV (47%) in rev-vdW-DF2, 0.28 eV (51%) in RPBE. Of 9 differences over 0.3 eV between those cases, r²SCAN+rVV10 had the right sign in 8, and was off by 0.39 eV (72%) on average. The references are all one laboratory's, from growth that may not have reached equilibrium, and no compound was checked. RPBE has no dispersion term, so can put a state that dispersion binds, as it does a large adsorbed molecule, far too high. The methods' agreement is therefore also counted without it. "], "members": [{"member": "(000-1)-2×2 with metal adatoms", "r²SCAN+rVV10": -3.45, "HSE06-D3(BJ)": -3.31, "rev-vdW-DF2": -3.26, "RPBE": -3.36}, {"member": "(10-10)", "r²SCAN+rVV10": -4.02, "HSE06-D3(BJ)": -3.81, "rev-vdW-DF2": -3.92, "RPBE": -4.07, "ωB97M-V": -4.0}], "agreement": {"margin": 0.03, "all methods but RPBE": {"on_each_member's_sign": {"agree": 2, "disagree": 0}, "on_each_pair's_order": {"agree": 1, "disagree": 0}}, "all methods": {"on_each_member's_sign": {"agree": 2, "disagree": 0}, "on_each_pair's_order": {"agree": 1, "disagree": 0}}, "HSE06-D3(BJ) against r²SCAN+rVV10": {"on_each_member's_sign": {"agree": 2, "disagree": 0}, "on_each_pair's_order": {"agree": 1, "disagree": 0}, "mean_difference": 0.175, "mean_absolute_difference_as_percent_of_the_mean_size": 4.7, "mean_absolute_difference_in_changes_between_members_as_percent_of_their_mean_size": 12.3}, "rev-vdW-DF2 against r²SCAN+rVV10": {"on_each_member's_sign": {"agree": 2, "disagree": 0}, "on_each_pair's_order": {"agree": 1, "disagree": 0}, "mean_difference": 0.145, "mean_absolute_difference_as_percent_of_the_mean_size": 3.9, "mean_absolute_difference_in_changes_between_members_as_percent_of_their_mean_size": 15.8}, "RPBE against r²SCAN+rVV10": {"on_each_member's_sign": {"agree": 2, "disagree": 0}, "on_each_pair's_order": {"agree": 1, "disagree": 0}, "mean_difference": 0.02, "mean_absolute_difference_as_percent_of_the_mean_size": 1.9, "mean_absolute_difference_in_changes_between_members_as_percent_of_their_mean_size": 24.6}}}, {"quantity": "the segregation energy from a deep layer to the lowest site in the second outermost layer of the atoms that it replaces, with any cover left in place, in eV", "methods_and_checks": ["Plane-wave PAW DFT on slabs in the DFT code, with no zero-point terms. The structures were relaxed with r²SCAN+rVV10, and any other method is a single point on those. This sort of step missed our check against measurements. Against 6 measured segregation enthalpies on Si(001) and Ge(001), r²SCAN+rVV10 was off by 0.29 eV on average (53% of their mean size), and too low in 4. On the same structures the error was 0.30 eV (53%) in HSE06-D3(BJ), 0.26 eV (47%) in rev-vdW-DF2, 0.28 eV (51%) in RPBE. Of 9 differences over 0.3 eV between those cases, r²SCAN+rVV10 had the right sign in 8, and was off by 0.39 eV (72%) on average. The references are all one laboratory's, from growth that may not have reached equilibrium, and no compound was checked. RPBE has no dispersion term, so can put a state that dispersion binds, as it does a large adsorbed molecule, far too high. The methods' agreement is therefore also counted without it. "], "members": [{"member": "(000-1)-2×2 with metal adatoms", "r²SCAN+rVV10": -1.85, "HSE06-D3(BJ)": -1.83, "rev-vdW-DF2": -1.83, "RPBE": -1.86}, {"member": "(10-10)", "r²SCAN+rVV10": -1.44, "HSE06-D3(BJ)": -1.3, "rev-vdW-DF2": -1.38, "RPBE": -1.44, "ωB97M-V": -1.32}], "agreement": {"margin": 0.03, "all methods but RPBE": {"on_each_member's_sign": {"agree": 2, "disagree": 0}, "on_each_pair's_order": {"agree": 1, "disagree": 0}}, "all methods": {"on_each_member's_sign": {"agree": 2, "disagree": 0}, "on_each_pair's_order": {"agree": 1, "disagree": 0}}, "HSE06-D3(BJ) against r²SCAN+rVV10": {"on_each_member's_sign": {"agree": 2, "disagree": 0}, "on_each_pair's_order": {"agree": 1, "disagree": 0}, "mean_difference": 0.08, "mean_absolute_difference_as_percent_of_the_mean_size": 4.9, "mean_absolute_difference_in_changes_between_members_as_percent_of_their_mean_size": 29.3}, "rev-vdW-DF2 against r²SCAN+rVV10": {"on_each_member's_sign": {"agree": 2, "disagree": 0}, "on_each_pair's_order": {"agree": 1, "disagree": 0}, "mean_difference": 0.04, "mean_absolute_difference_as_percent_of_the_mean_size": 2.4, "mean_absolute_difference_in_changes_between_members_as_percent_of_their_mean_size": 9.8}, "RPBE against r²SCAN+rVV10": {"on_each_member's_sign": {"agree": 2, "disagree": 0}, "on_each_pair's_order": {"agree": 1, "disagree": 0}, "mean_difference": -0.005, "mean_absolute_difference_as_percent_of_the_mean_size": 0.3, "mean_absolute_difference_in_changes_between_members_as_percent_of_their_mean_size": 2.4}}}]}